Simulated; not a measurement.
{"material": "Sn(100) on CdF₂(111) (fluorite structure)", "family": "metal films on oxides and halides", "design": {"metal": "Sn(100)", "substrate": "CdF2(111)"}, "interface": "Sn(100) on CdF₂(111) (fluorite structure)", "metal_structure": "β-tin", "model": "A clean film on a clean face, at 0 K. It is strained to a common cell with at least six of its atoms to a layer, and never to a smaller one or a multiple of that, even where the two lattices match, so it usually meets the face at many different sites. The work of adhesion is the work to part them, or twice the metal's surface energy if that is less. The contact angle follows from it by the Young–Dupré equation.", "method": "r²SCAN+rVV10 with PAW at 450 eV, in the DFT code. The learned potential PET-MAD searched for the face's reconstruction and the film's placing, and DFT relaxed the lowest that it found, with the ceramic's lower half held and the film's outer layers rigid. There is no dipole correction. Each material's crystal and surface energy, and an insulator's band edges, were calculated once beforehand, and aren't among this design's timed runs.", "check_against_measurements": {"summary": "The work of adhesion was compared with published wetting, mostly read at second hand (Harding 1970, Ogino 1973, Li 1992, Gladkikh 2015, and others). Nearly all is of liquid drops, whose works were divided by 0.78, the median ratio of the liquids' measured tensions to the calculated surface energies. On 46 pairs, changes were 0.73 J/m² off, against 0.84 for predicting none, but changes of substrate alone were no better than predicting none, and Fe, Co and Ni on silica came out about 1 J/m² too low. So the least change is supported only for a change of metal. A single contact angle, fitted to all pairs, does better, at 0.60. Pairs that reacted in the laboratory were left out, though some are allowed here, such as Ti on MgO. The angle was not scored, and the height and the barrier are unchecked. Three pairs that were found later, on Y₂O₃ and BaTiO₃, were missed by 0.4 to 0.6 J/m², and leave those figures nearly as they are. Only 16 of the listed crystals were compared, so the rest are unchecked, as are films of Sb, Bi and compounds.", "properties": {"work of adhesion": {"bar": "missed, with an error in a change of 0.73 J/m² where at most 0.45 was allowed, and 73% of signs right where 80% were needed", "least_change_taken_as_resolved": "0.8 J/m²"}}, "failed": {"a work of adhesion's change between two substrates": "an error in a change of 0.68 J/m², against a bar of 0.45 and 0.60 for predicting no change"}}, "warnings": ["To fit the cell, the film is strained by over 7% in one direction, far more than a thick film would hold. The work to part is that strained film's, while the metal's surface energy, which sets the contact angle and caps the work of adhesion, is the unstrained one.", "A barrier below about 1 eV may be no barrier at all, since r²SCAN's Fermi level stops near its own conduction edge, which lies up to 0.8 eV below HSE06's."], "caution": "Some of these results are doubtful; see the notes after them.", "work_of_adhesion_J_per_m2": 0.44, "work_to_part_J_per_m2": 0.44, "work_to_part_before_sides_relax_J_per_m2": 0.49, "work_to_part_by_PET_MAD_J_per_m2": 0.38, "given_back_as_sides_relax_J_per_m2": {"film": 0.02, "ceramic": 0.03}, "contact_angle_degrees": 105, "metal_surface_energy_J_per_m2": 0.59, "ceramic_surface_energy_mean_of_both_faces_J_per_m2": 0.61, "first_layer_above_highest_ceramic_atom_angstrom": 2.5, "first_layer_to_nearest_ceramic_atom": {"Sn–F": {"least_angstrom": 2.39, "mean_angstrom": 2.99, "film_atoms": 12, "film_atoms_near_the_least": 2, "near_means_within_angstrom": 0.35}, "Sn–Cd": {"least_angstrom": 3.49, "mean_angstrom": 3.73, "film_atoms": 12, "film_atoms_near_the_least": 9, "near_means_within_angstrom": 0.35}}, "in_the_top_angstrom_of_a_cell_of_the_bare_face": "1 F and 1 Cd", "area_angstrom2": 112.1, "film_principal_strains": [0.0818, -0.0666], "angle_as_laid_between_film_shortest_in_plane_bond_and_face_shortest_repeat_degrees": 0.0, "k_mesh": [3, 2, 1], "electron_barrier_with_HSE06_edges_eV": 0.27, "ceramic_HSE06_gap_on_its_mesh_eV": 5.28, "barrier_range_over_the_middle_atoms_eV": 0.16, "barrier_definition": "The bulk's HSE06 conduction edge, lined up on the electrostatic potential at the slab's middle atoms, less the slab's r²SCAN+rVV10 Fermi level. The range is the span of those atoms' line-ups. That span is between single sites of a thin, relaxed slab, and isn't the mean's error. In 173 test designs the innermost atoms alone moved the mean by at most about 0.25 eV.", "bulk_HSE06_and_r2SCAN_edges_seconds_on_16_CPUs": 9, "crystals": ["CdF₂ is indexed in Fm-3m, with a = 5.364 Å, as DFT relaxed it. It started from the Crystallography Open Database's entry 9009006, which PET-MAD relaxed first."], "structure_relaxed_by_PET_MAD": {"cell_angstrom": [[7.586, 6.57, 0.0], [-5.69, 9.855, 0.0], [0.0, 0.0, 30.499]], "elements": ["F", "F", "F", "F", "F", "F", "F", "F", "F", "Cd", "Cd", "Cd", "Cd", "Cd", "Cd", "Cd", "Cd", "Cd", "F", "F", "F", "F", "F", "F", "F", "F", "F", "F", "F", "F", "F", "F", "F", "F", "F", "F", "Cd", "Cd", "Cd", "Cd", "Cd", "Cd", "Cd", "Cd", "Cd", "F", "F", "F", "F", "F", "F", "F", "F", "F", "F", "F", "F", "F", "F", "F", "F", "F", "F", "Cd", "Cd", "Cd", "Cd", "Cd", "Cd", "Cd", "Cd", "Cd", "F", "F", "F", "F", "F", "F", "F", "F", "F", "Sn", "Sn", "Sn", "Sn", "Sn", "Sn", "Sn", "Sn", "Sn", "Sn", "Sn", "Sn", "Sn", "Sn", "Sn", "Sn", "Sn", "Sn", "Sn", "Sn", "Sn", "Sn", "Sn", "Sn", "Sn", "Sn", "Sn", "Sn", "Sn", "Sn", "Sn", "Sn", "Sn", "Sn", "Sn", "Sn", "Sn", "Sn", "Sn", "Sn", "Sn", "Sn", "Sn", "Sn", "Sn", "Sn", "Sn", "Sn"], "positions_angstrom": [[-0.002, 8.758, 5.5], [1.894, 12.043, 5.5], [-3.796, 8.758, 5.5], [1.894, 5.473, 5.5], [3.791, 8.758, 5.5], [-1.899, 5.473, 5.5], [-1.899, 12.043, 5.5], [5.688, 5.473, 5.5], [-0.002, 2.188, 5.5], [-1.899, 7.662, 6.283], [-0.002, 10.948, 6.283], [1.894, 14.232, 6.283], [-0.002, 4.377, 6.283], [1.894, 7.662, 6.283], [3.791, 10.948, 6.283], [-3.796, 10.948, 6.283], [3.791, 4.377, 6.283], [5.688, 7.662, 6.283], [3.791, 13.138, 7.06], [-1.899, 9.853, 7.06], [-0.002, 13.138, 7.06], [5.688, 9.853, 7.06], [-0.002, 6.568, 7.06], [1.894, 9.853, 7.06], [1.894, 16.423, 7.06], [1.894, 3.282, 7.06], [3.791, 6.568, 7.06], [-1.897, 7.664, 8.609], [-0.001, 10.949, 8.609], [1.896, 14.234, 8.609], [-0.001, 4.379, 8.609], [1.896, 7.664, 8.609], [3.792, 10.949, 8.609], [-3.794, 10.949, 8.609], [3.792, 4.379, 8.609], [5.689, 7.664, 8.609], [-3.793, 6.57, 9.387], [-1.897, 9.855, 9.387], [-0.0, 13.14, 9.387], [-1.897, 3.285, 9.387], [-0.0, 6.57, 9.387], [1.897, 9.855, 9.387], [0.0, 0.0, 9.387], [1.897, 3.285, 9.387], [3.793, 6.57, 9.387], [-0.012, 8.767, 10.224], [1.902, 12.012, 10.24], [-3.813, 8.756, 10.229], [1.905, 5.444, 10.242], [3.789, 8.757, 10.217], [-1.894, 5.5, 10.228], [-1.882, 12.065, 10.228], [5.695, 5.505, 10.266], [0.001, 2.181, 10.22], [3.773, 13.132, 11.805], [-1.949, 9.88, 11.788], [0.069, 13.152, 11.804], [5.685, 9.885, 11.753], [0.027, 6.589, 11.809], [1.89, 9.769, 11.841], [7.648, 6.624, 11.881], [1.892, 3.183, 11.847], [3.737, 6.615, 11.851], [-0.056, 8.769, 12.494], [1.91, 12.009, 12.524], [-3.796, 8.735, 12.51], [1.892, 5.411, 12.509], [3.823, 8.785, 12.499], [-1.9, 5.489, 12.502], [-1.824, 12.067, 12.503], [5.694, 5.504, 12.534], [-0.045, 2.231, 12.505], [-1.911, 7.67, 13.408], [0.001, 10.915, 13.391], [1.901, 14.283, 13.47], [-0.017, 4.383, 13.376], [1.79, 7.569, 13.632], [3.796, 10.933, 13.38], [-3.629, 10.92, 13.682], [3.809, 4.376, 13.34], [5.689, 7.708, 13.389], [3.766, 9.65, 16.188], [6.078, 11.6, 16.327], [1.999, 15.084, 16.07], [9.223, 14.008, 15.907], [4.127, 17.69, 15.945], [6.69, 19.57, 16.165], [6.601, 8.248, 16.133], [8.93, 10.837, 16.113], [4.965, 14.366, 16.157], [11.934, 12.682, 16.187], [7.258, 16.348, 16.247], [1.976, 12.032, 16.294], [4.375, 6.268, 19.125], [6.936, 8.552, 19.109], [2.718, 12.413, 19.14], [9.351, 10.732, 19.07], [5.315, 14.545, 19.112], [7.922, 16.774, 19.132], [3.182, 9.036, 19.086], [5.534, 11.274, 19.178], [1.581, 15.21, 19.121], [8.211, 13.552, 19.113], [4.11, 17.319, 19.167], [6.505, 19.478, 19.118], [3.652, 9.508, 22.065], [6.181, 11.698, 22.065], [2.071, 15.53, 22.065], [8.71, 13.888, 22.065], [4.6, 17.72, 22.065], [7.129, 19.91, 22.065], [6.339, 8.139, 22.065], [8.868, 10.329, 22.065], [4.758, 14.161, 22.065], [11.396, 12.519, 22.065], [7.287, 16.351, 22.065], [2.23, 11.971, 22.065], [4.442, 6.496, 24.998], [6.971, 8.686, 24.998], [2.862, 12.519, 24.998], [9.5, 10.876, 24.998], [5.39, 14.709, 24.998], [7.919, 16.899, 24.998], [3.02, 8.96, 24.998], [5.549, 11.15, 24.998], [1.439, 14.983, 24.998], [8.078, 13.34, 24.998], [3.968, 17.173, 24.998], [6.497, 19.363, 24.998]]}, "structure_relaxed_by_DFT": {"cell_angstrom": [[7.586, 6.57, 0.0], [-5.69, 9.855, 0.0], [0.0, 0.0, 30.499]], "elements": ["F", "F", "F", "F", "F", "F", "F", "F", "F", "Cd", "Cd", "Cd", "Cd", "Cd", "Cd", "Cd", "Cd", "Cd", "F", "F", "F", "F", "F", "F", "F", "F", "F", "F", "F", "F", "F", "F", "F", "F", "F", "F", "Cd", "Cd", "Cd", "Cd", "Cd", "Cd", "Cd", "Cd", "Cd", "F", "F", "F", "F", "F", "F", "F", "F", "F", "F", "F", "F", "F", "F", "F", "F", "F", "F", "Cd", "Cd", "Cd", "Cd", "Cd", "Cd", "Cd", "Cd", "Cd", "F", "F", "F", "F", "F", "F", "F", "F", "F", "Sn", "Sn", "Sn", "Sn", "Sn", "Sn", "Sn", "Sn", "Sn", "Sn", "Sn", "Sn", "Sn", "Sn", "Sn", "Sn", "Sn", "Sn", "Sn", "Sn", "Sn", "Sn", "Sn", "Sn", "Sn", "Sn", "Sn", "Sn", "Sn", "Sn", "Sn", "Sn", "Sn", "Sn", "Sn", "Sn", "Sn", "Sn", "Sn", "Sn", "Sn", "Sn", "Sn", "Sn", "Sn", "Sn", "Sn", "Sn"], "positions_angstrom": [[-0.002, 8.758, 5.5], [1.894, 12.043, 5.5], [-3.796, 8.758, 5.5], [1.894, 5.473, 5.5], [3.791, 8.758, 5.5], [-1.899, 5.473, 5.5], [-1.899, 12.043, 5.5], [5.688, 5.473, 5.5], [-0.002, 2.188, 5.5], [-1.899, 7.662, 6.283], [-0.002, 10.948, 6.283], [1.894, 14.232, 6.283], [-0.002, 4.377, 6.283], [1.894, 7.662, 6.283], [3.791, 10.948, 6.283], [-3.796, 10.948, 6.283], [3.791, 4.377, 6.283], [5.688, 7.662, 6.283], [3.791, 13.138, 7.06], [-1.899, 9.853, 7.06], [-0.002, 13.138, 7.06], [5.688, 9.853, 7.06], [-0.002, 6.568, 7.06], [1.894, 9.853, 7.06], [1.894, 16.423, 7.06], [1.894, 3.282, 7.06], [3.791, 6.568, 7.06], [-1.897, 7.664, 8.609], [-0.001, 10.949, 8.609], [1.896, 14.234, 8.609], [-0.001, 4.379, 8.609], [1.896, 7.664, 8.609], [3.792, 10.949, 8.609], [-3.794, 10.949, 8.609], [3.792, 4.379, 8.609], [5.689, 7.664, 8.609], [-3.793, 6.57, 9.387], [-1.897, 9.855, 9.387], [0.0, 13.14, 9.387], [-1.897, 3.285, 9.387], [0.0, 6.57, 9.387], [1.897, 9.855, 9.387], [0.0, 0.0, 9.387], [1.897, 3.285, 9.387], [3.793, 6.57, 9.387], [-0.013, 8.772, 10.181], [1.9, 12.019, 10.201], [-3.796, 8.754, 10.166], [1.89, 5.446, 10.178], [3.79, 8.765, 10.168], [-1.893, 5.484, 10.179], [-1.886, 12.051, 10.181], [5.691, 5.483, 10.193], [-0.004, 2.192, 10.17], [3.785, 13.147, 11.728], [-1.946, 9.868, 11.733], [0.029, 13.13, 11.73], [5.688, 9.853, 11.709], [0.02, 6.589, 11.723], [1.894, 9.78, 11.765], [7.636, 6.604, 11.733], [1.89, 3.2, 11.747], [3.733, 6.595, 11.716], [-0.029, 8.756, 12.498], [1.901, 12.03, 12.535], [-3.799, 8.751, 12.493], [1.89, 5.422, 12.482], [3.799, 8.758, 12.5], [-1.902, 5.476, 12.493], [-1.866, 12.047, 12.512], [5.68, 5.474, 12.491], [-0.019, 2.187, 12.51], [-1.895, 7.663, 13.311], [-0.011, 10.909, 13.29], [1.886, 14.286, 13.297], [-0.017, 4.381, 13.26], [1.857, 7.572, 13.462], [3.811, 10.957, 13.266], [-3.753, 10.933, 13.495], [3.788, 4.389, 13.237], [5.664, 7.634, 13.238], [3.67, 9.74, 15.946], [5.887, 11.683, 16.165], [2.063, 15.17, 16.013], [9.465, 13.848, 15.838], [4.062, 17.73, 15.922], [6.579, 19.454, 15.993], [6.613, 8.372, 15.929], [8.693, 10.863, 15.926], [5.049, 14.554, 16.038], [12.182, 12.606, 16.044], [7.523, 16.171, 16.13], [1.864, 12.129, 16.022], [4.575, 6.207, 18.971], [6.726, 8.582, 18.911], [2.546, 12.302, 18.907], [9.114, 10.605, 18.901], [5.574, 14.547, 18.967], [7.823, 16.825, 19.025], [3.33, 9.071, 18.888], [5.447, 11.46, 19.022], [1.794, 15.265, 18.98], [8.523, 13.696, 18.908], [4.107, 17.277, 18.999], [6.318, 19.536, 18.935], [3.657, 9.521, 21.914], [6.186, 11.711, 21.914], [2.076, 15.544, 21.914], [8.715, 13.901, 21.914], [4.605, 17.734, 21.914], [7.134, 19.924, 21.914], [6.344, 8.153, 21.914], [8.873, 10.343, 21.914], [4.763, 14.175, 21.914], [11.402, 12.533, 21.914], [7.292, 16.365, 21.914], [2.234, 11.985, 21.914], [4.447, 6.51, 24.847], [6.976, 8.7, 24.847], [2.867, 12.533, 24.847], [9.505, 10.89, 24.847], [5.396, 14.723, 24.847], [7.924, 16.913, 24.847], [3.025, 8.974, 24.847], [5.554, 11.164, 24.847], [1.444, 14.996, 24.847], [8.082, 13.354, 24.847], [3.973, 17.186, 24.847], [6.502, 19.376, 24.847]]}, "notes_on_the_results": {"warnings": ["The first layer's atoms have moved sideways against one another by 0.5 Å in rms, so that layer has turned or rearranged under the rest of the film, and the results are for that structure. In PET-MAD this placing takes 0.38 J/m² to part, against a median of 0.38 for all 16.", "The ceramic's top, from which the height is taken, is at its highest F, and 0.22 Å above the bare face's. Of the atoms in its outer 1 Å, 2 of 9 F have risen by 0.19 to 0.22 Å. The rest have kept their heights within 0.1 Å."]}, "run_times": ["search of a film's placings with PET-MAD (129 atoms): 89 s on 16 vCPUs (AMD EPYC).", "r²SCAN+rVV10 relaxation of a slab, 5 runs (48 to 129 atoms): 39 to 554 s each on 16 vCPUs (AMD EPYC, Intel Xeon).", "r²SCAN+rVV10 levels of a slab (129 atoms): 112 s on 16 vCPUs (AMD EPYC)."]}